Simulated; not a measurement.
{"formula": "Y6CrSi2S14", "space_group": "P1", "property": "effective masses", "method": {"name": "r²SCAN without spin–orbit coupling or phonons, as the bare bands' conductivity masses, averaged over each edge's carriers at 300 K", "program": "The DFT code and BoltzTraP2 26.3.1", "known_error": "We have no test on magnets or on bands as narrow as its electrons' and holes', whose masses depend strongly on the functional, and whose real carriers often hop as small polarons."}, "notes": ["A carrier's mass is the harmonic mean over directions.", "The distance to the next band is the least at one k-point, among the states within 0.1 eV of the edge.", "The moments are held in their order, which a real crystal may have lost at 300 K. Another order, even of nearly the same energy, can halve or double a heavy mass.", "The remaining notes are on the crystal's structure and ground state.", "r²SCAN can choose the wrong magnetic order, or give one to a crystal that really has none."], "caution": "Some of these results are doubtful; see the notes after them.", "values": {"electron_mass_mₑ": 3.5, "electron_masses_by_direction_mₑ": {"at 4° from the normal to the bc plane": 2.1, "at 9° from b": 3.9, "at 10° from the normal to the ab plane": 8.3}, "electron_density_of_states_mass_mₑ": 2.8, "effective_density_of_conduction_states_at_300_K_per_cm3": 1.2e+20, "distance_to_the_next_conduction_band_of_its_spin_eV": 0.03, "hole_mass_mₑ": 14, "hole_masses_by_direction_mₑ": {"at 12° from [1−11]": 7.5, "along [1−1−1]": 22, "at 28° from [11−1]": 29}, "hole_density_of_states_mass_mₑ": 8.6, "effective_density_of_valence_states_at_300_K_per_cm3": 6.3e+20, "distance_to_the_next_valence_band_of_its_spin_eV": 1.28}, "structure": {"cell": {"a": 5.683, "b": 9.769, "c": 9.865, "alpha": 60.6, "beta": 89.62, "gamma": 89.98}, "sites": [["Y", "1a", 0, 0, 0], ["Y", "1a", 0.0005, 0.8987, 0.5878], ["Y", "1a", 0.0033, 0.482, 0.0967], ["Y", "1a", 0.5025, 0.3586, 0.8635], ["Y", "1a", 0.5047, 0.2547, 0.4543], ["Y", "1a", 0.506, 0.7696, 0.3579], ["Cr", "1a", 0.286, 0.1279, 0.2236], ["Si", "1a", 0.4123, 0.7951, 0.8936], ["Si", "1a", 0.9196, 0.4588, 0.5586], ["S", "1a", 0.0348, 0.2906, 0.9669], ["S", "1a", 0.0514, 0.2166, 0.3781], ["S", "1a", 0.0524, 0.8857, 0.3181], ["S", "1a", 0.2645, 0.0223, 0.7516], ["S", "1a", 0.2638, 0.7126, 0.1195], ["S", "1a", 0.2651, 0.6489, 0.8116], ["S", "1a", 0.2884, 0.4617, 0.5567], ["S", "1a", 0.5184, 0.3713, 0.1373], ["S", "1a", 0.5206, 0.0403, 0.0701], ["S", "1a", 0.5367, 0.9632, 0.4857], ["S", "1a", 0.7699, 0.2315, 0.701], ["S", "1a", 0.7703, 0.6071, 0.6378], ["S", "1a", 0.7733, 0.5415, 0.3327], ["S", "1a", 0.7815, 0.7922, 0.8972]], "relaxed_in": "r²SCAN", "starting_structure": "a calculated one from the Materials Project"}, "ground_state": {"method": "r²SCAN", "program": "dft", "energy_above_hull_meV_per_atom": 0, "magnetic_order": "antiferromagnetic"}, "notes_on_the_results": {"notes": ["The gap of these bands, 0.58 eV, is well under HSE06's, 1.70, but HSE06 can overstate the gaps of such compounds, so either may be the nearer.", "The real crystal may be a metal, without these band edges.", "The magnetic cell is twice as large as the crystal's primitive cell. That folds the bands, so the next band can be the same one, brought from another wavevector.", "The remaining notes are on the crystal's structure and ground state.", "The crystal's relaxation began in space group P3 with 23 atoms in the primitive cell, and didn't keep that symmetry.", "Without a U, the gap in r²SCAN of a compound with moments on an open d shell can be several times too narrow."]}, "run_times": {"this_property": ["r²SCAN single point with band energies, 6 runs (46 atoms, 48 k-points, spin-polarised): from 2.1 min (bands at 1 k-point) to 14 min (bands at 320 k-points) on 16 vCPUs (AMD EPYC), summing to 45 min.", "BoltzTraP2, band interpolation and Boltzmann transport (46 atoms, 10 bands, 346 irreducible k-points): 5 s on 4 vCPUs (Intel Xeon).", "Together these used 12 vCPU-hours."]}}